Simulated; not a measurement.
{"series": "Core levels after adsorption of Ti(NMe2)4 on monoclinic ZrO₂(-111)", "what_changes": "how the surface is ended", "about": "These values are gathered from the members' own records, and the series may have further members that aren't given here. A pair of members is compared in the methods that have both. The methods disagree on it if two put it in opposite orders, each by more than any stated margin, and it's otherwise too close to tell if one is within that margin. Signs are counted likewise. A percentage is null where the mean size is within the margin. Agreement between methods doesn't show that they're right.", "quantities": [{"quantity": "Ti 2p3/2 binding energy from the clean face's vacuum level, in eV", "methods_and_checks": ["Plane-wave PAW DFT in VASP 6.6.1, as the difference of total energies with and without a core hole, corrected on a surface for the hole's periodic images. Each functional takes the same structure, which r²SCAN+rVV10 in our DFT code relaxed, mostly from a learned potential's proposal. Each element's binding energies are tied to one measured line, so the functionals' agreement on their size shows little, and it's their changes between members that test them. The runs have a frozen core, and on our test molecules r²SCAN's 2p shifts of Al, Si, P and S were on average 6 to 7% larger than all-electron PySCF's, by up to 0.6 eV, and some metals' were off by as large a share or more. A small shift whose initial- and final-state parts nearly cancel can be off by a larger one. A member with unlike atoms of an element gives the sort that its note names. Unless the quantity names an element, that atom can be of another element from one member to the next, as the one that binds comes first. Outside metals each face has its own zero, its vacuum level, so a change of binding energy between faces includes that of their potentials, and spectra wouldn't show it as it stands. Members can differ in their site and coverage, and their own records have the known errors."], "members": [{"member": "bare monoclinic ZrO₂(-111)", "note": "2p3/2 of Ti in Ti(NMe2)4, bonded to 4 N, and to 2 O of the surface; its sort is unchecked against measurements", "r²SCAN": 461.41, "HSE06": 461.43, "PBEsol": 461.13}, {"member": "hydroxylated monoclinic ZrO₂(-111), with 4.5 bridging OH per nm²", "note": "2p3/2 of Ti in Ti(NMe2)4, bonded to 4 N, and to O of the surface; its own record has a doubt; its sort is unchecked against measurements", "r²SCAN": 460.9, "HSE06": 460.91, "PBEsol": 460.61}], "agreement": {"margin": 0.1, "all methods": {"on_each_member's_sign": {"agree": 2, "disagree": 0}, "on_each_pair's_order": {"agree": 1, "disagree": 0}}, "HSE06 against r²SCAN": {"on_each_member's_sign": {"agree": 2, "disagree": 0}, "on_each_pair's_order": {"agree": 1, "disagree": 0}, "mean_difference": 0.015, "mean_absolute_difference_as_percent_of_the_mean_size": 0.0, "mean_absolute_difference_in_changes_between_members_as_percent_of_their_mean_size": 2.0}, "PBEsol against r²SCAN": {"on_each_member's_sign": {"agree": 2, "disagree": 0}, "on_each_pair's_order": {"agree": 1, "disagree": 0}, "mean_difference": -0.285, "mean_absolute_difference_as_percent_of_the_mean_size": 0.1, "mean_absolute_difference_in_changes_between_members_as_percent_of_their_mean_size": 2.0}}}, {"quantity": "shift from free Ti(NMe2)4's Ti bonded to 4 N, in eV", "methods_and_checks": ["Plane-wave PAW DFT in VASP 6.6.1, as the difference of total energies with and without a core hole, corrected on a surface for the hole's periodic images. Each functional takes the same structure, which r²SCAN+rVV10 in our DFT code relaxed, mostly from a learned potential's proposal. Each element's binding energies are tied to one measured line, so the functionals' agreement on their size shows little, and it's their changes between members that test them. The runs have a frozen core, and on our test molecules r²SCAN's 2p shifts of Al, Si, P and S were on average 6 to 7% larger than all-electron PySCF's, by up to 0.6 eV, and some metals' were off by as large a share or more. A small shift whose initial- and final-state parts nearly cancel can be off by a larger one. A member with unlike atoms of an element gives the sort that its note names. Unless the quantity names an element, that atom can be of another element from one member to the next, as the one that binds comes first. Outside metals each face has its own zero, its vacuum level, so a change of binding energy between faces includes that of their potentials, and spectra wouldn't show it as it stands. Members can differ in their site and coverage, and their own records have the known errors."], "members": [{"member": "bare monoclinic ZrO₂(-111)", "note": "2p3/2 of Ti in Ti(NMe2)4, bonded to 4 N, and to 2 O of the surface; counted from free Ti(NMe2)4's Ti bonded to 4 N; its sort is unchecked against measurements", "r²SCAN": 0.84, "HSE06": 0.86, "PBEsol": 0.83}, {"member": "hydroxylated monoclinic ZrO₂(-111), with 4.5 bridging OH per nm²", "note": "2p3/2 of Ti in Ti(NMe2)4, bonded to 4 N, and to O of the surface; counted from free Ti(NMe2)4's Ti bonded to 4 N; its own record has a doubt; its sort is unchecked against measurements", "r²SCAN": 0.32, "HSE06": 0.35, "PBEsol": 0.3}], "agreement": {"margin": 0.1, "all methods": {"on_each_member's_sign": {"agree": 2, "disagree": 0}, "on_each_pair's_order": {"agree": 1, "disagree": 0}}, "HSE06 against r²SCAN": {"on_each_member's_sign": {"agree": 2, "disagree": 0}, "on_each_pair's_order": {"agree": 1, "disagree": 0}, "mean_difference": 0.025, "mean_absolute_difference_as_percent_of_the_mean_size": 4.3, "mean_absolute_difference_in_changes_between_members_as_percent_of_their_mean_size": 1.9}, "PBEsol against r²SCAN": {"on_each_member's_sign": {"agree": 2, "disagree": 0}, "on_each_pair's_order": {"agree": 1, "disagree": 0}, "mean_difference": -0.015, "mean_absolute_difference_as_percent_of_the_mean_size": 2.6, "mean_absolute_difference_in_changes_between_members_as_percent_of_their_mean_size": 1.9}}}, {"quantity": "N 1s binding energy from the clean face's vacuum level, in eV", "methods_and_checks": ["Plane-wave PAW DFT in VASP 6.6.1, as the difference of total energies with and without a core hole, corrected on a surface for the hole's periodic images. Each functional takes the same structure, which r²SCAN+rVV10 in our DFT code relaxed, mostly from a learned potential's proposal. Each element's binding energies are tied to one measured line, so the functionals' agreement on their size shows little, and it's their changes between members that test them. The runs have a frozen core, and on our test molecules r²SCAN's 2p shifts of Al, Si, P and S were on average 6 to 7% larger than all-electron PySCF's, by up to 0.6 eV, and some metals' were off by as large a share or more. A small shift whose initial- and final-state parts nearly cancel can be off by a larger one. A member with unlike atoms of an element gives the sort that its note names. Unless the quantity names an element, that atom can be of another element from one member to the next, as the one that binds comes first. Outside metals each face has its own zero, its vacuum level, so a change of binding energy between faces includes that of their potentials, and spectra wouldn't show it as it stands. Members can differ in their site and coverage, and their own records have the known errors."], "members": [{"member": "bare monoclinic ZrO₂(-111)", "note": "1s of N in Ti(NMe2)4, bonded to 2 C and Ti, and to Zr of the surface; its sort is unchecked against measurements", "r²SCAN": 402.63, "HSE06": 402.73, "PBEsol": 402.82}, {"member": "hydroxylated monoclinic ZrO₂(-111), with 4.5 bridging OH per nm²", "note": "1s of N in Ti(NMe2)4, bonded to 2 C and Ti, and to Zr of the surface; the mean of 1 at 402.54 and 1 at 402.88 in r²SCAN; its own record has a doubt; its sort is unchecked against measurements", "r²SCAN": 402.71, "HSE06": 402.8, "PBEsol": 402.88}], "agreement": {"margin": 0.1, "all methods": {"on_each_member's_sign": {"agree": 2, "disagree": 0}, "on_each_pair's_order": {"agree": 0, "disagree": 0, "too_close_to_tell": 1}}, "HSE06 against r²SCAN": {"on_each_member's_sign": {"agree": 2, "disagree": 0}, "on_each_pair's_order": {"agree": 0, "disagree": 0, "too_close_to_tell": 1}, "mean_difference": 0.095, "mean_absolute_difference_as_percent_of_the_mean_size": 0.0, "mean_absolute_difference_in_changes_between_members_as_percent_of_their_mean_size": null}, "PBEsol against r²SCAN": {"on_each_member's_sign": {"agree": 2, "disagree": 0}, "on_each_pair's_order": {"agree": 0, "disagree": 0, "too_close_to_tell": 1}, "mean_difference": 0.18, "mean_absolute_difference_as_percent_of_the_mean_size": 0.0, "mean_absolute_difference_in_changes_between_members_as_percent_of_their_mean_size": null}}}, {"quantity": "shift from free Ti(NMe2)4's N bonded to 2 C and Ti, in eV", "methods_and_checks": ["Plane-wave PAW DFT in VASP 6.6.1, as the difference of total energies with and without a core hole, corrected on a surface for the hole's periodic images. Each functional takes the same structure, which r²SCAN+rVV10 in our DFT code relaxed, mostly from a learned potential's proposal. Each element's binding energies are tied to one measured line, so the functionals' agreement on their size shows little, and it's their changes between members that test them. The runs have a frozen core, and on our test molecules r²SCAN's 2p shifts of Al, Si, P and S were on average 6 to 7% larger than all-electron PySCF's, by up to 0.6 eV, and some metals' were off by as large a share or more. A small shift whose initial- and final-state parts nearly cancel can be off by a larger one. A member with unlike atoms of an element gives the sort that its note names. Unless the quantity names an element, that atom can be of another element from one member to the next, as the one that binds comes first. Outside metals each face has its own zero, its vacuum level, so a change of binding energy between faces includes that of their potentials, and spectra wouldn't show it as it stands. Members can differ in their site and coverage, and their own records have the known errors."], "members": [{"member": "bare monoclinic ZrO₂(-111)", "note": "1s of N in Ti(NMe2)4, bonded to 2 C and Ti, and to Zr of the surface; counted from free Ti(NMe2)4's N bonded to 2 C and Ti; its sort is unchecked against measurements", "r²SCAN": -0.2, "HSE06": -0.17, "PBEsol": -0.18}, {"member": "hydroxylated monoclinic ZrO₂(-111), with 4.5 bridging OH per nm²", "note": "1s of N in Ti(NMe2)4, bonded to 2 C and Ti, and to Zr of the surface; the mean of 1 at -0.30 and 1 at 0.05 in r²SCAN; counted from free Ti(NMe2)4's N bonded to 2 C and Ti; its own record has a doubt; its sort is unchecked against measurements", "r²SCAN": -0.12, "HSE06": -0.1, "PBEsol": -0.12}], "agreement": {"margin": 0.1, "all methods": {"on_each_member's_sign": {"agree": 1, "disagree": 0, "too_close_to_tell": 1}, "on_each_pair's_order": {"agree": 0, "disagree": 0, "too_close_to_tell": 1}}, "HSE06 against r²SCAN": {"on_each_member's_sign": {"agree": 1, "disagree": 0, "too_close_to_tell": 1}, "on_each_pair's_order": {"agree": 0, "disagree": 0, "too_close_to_tell": 1}, "mean_difference": 0.025, "mean_absolute_difference_as_percent_of_the_mean_size": 15.6, "mean_absolute_difference_in_changes_between_members_as_percent_of_their_mean_size": null}, "PBEsol against r²SCAN": {"on_each_member's_sign": {"agree": 2, "disagree": 0}, "on_each_pair's_order": {"agree": 0, "disagree": 0, "too_close_to_tell": 1}, "mean_difference": 0.01, "mean_absolute_difference_as_percent_of_the_mean_size": 6.3, "mean_absolute_difference_in_changes_between_members_as_percent_of_their_mean_size": null}}}, {"quantity": "C 1s binding energy from the clean face's vacuum level, in eV", "methods_and_checks": ["Plane-wave PAW DFT in VASP 6.6.1, as the difference of total energies with and without a core hole, corrected on a surface for the hole's periodic images. Each functional takes the same structure, which r²SCAN+rVV10 in our DFT code relaxed, mostly from a learned potential's proposal. Each element's binding energies are tied to one measured line, so the functionals' agreement on their size shows little, and it's their changes between members that test them. The runs have a frozen core, and on our test molecules r²SCAN's 2p shifts of Al, Si, P and S were on average 6 to 7% larger than all-electron PySCF's, by up to 0.6 eV, and some metals' were off by as large a share or more. A small shift whose initial- and final-state parts nearly cancel can be off by a larger one. A member with unlike atoms of an element gives the sort that its note names. Unless the quantity names an element, that atom can be of another element from one member to the next, as the one that binds comes first. Outside metals each face has its own zero, its vacuum level, so a change of binding energy between faces includes that of their potentials, and spectra wouldn't show it as it stands. Members can differ in their site and coverage, and their own records have the known errors."], "members": [{"member": "bare monoclinic ZrO₂(-111)", "note": "1s of C in Ti(NMe2)4, bonded to 3 H and N; the mean of 7 at 290.31 and 1 at 290.65 in r²SCAN; its sort is unchecked against measurements", "r²SCAN": 290.35, "HSE06": 290.38, "PBEsol": 290.31}, {"member": "hydroxylated monoclinic ZrO₂(-111), with 4.5 bridging OH per nm²", "note": "1s of C in Ti(NMe2)4, bonded to 3 H and N; its own record has a doubt; its sort is unchecked against measurements", "r²SCAN": 289.99, "HSE06": 290.0, "PBEsol": 289.96}], "agreement": {"margin": 0.1, "all methods": {"on_each_member's_sign": {"agree": 2, "disagree": 0}, "on_each_pair's_order": {"agree": 1, "disagree": 0}}, "HSE06 against r²SCAN": {"on_each_member's_sign": {"agree": 2, "disagree": 0}, "on_each_pair's_order": {"agree": 1, "disagree": 0}, "mean_difference": 0.02, "mean_absolute_difference_as_percent_of_the_mean_size": 0.0, "mean_absolute_difference_in_changes_between_members_as_percent_of_their_mean_size": 5.6}, "PBEsol against r²SCAN": {"on_each_member's_sign": {"agree": 2, "disagree": 0}, "on_each_pair's_order": {"agree": 1, "disagree": 0}, "mean_difference": -0.035, "mean_absolute_difference_as_percent_of_the_mean_size": 0.0, "mean_absolute_difference_in_changes_between_members_as_percent_of_their_mean_size": 2.8}}}, {"quantity": "shift from free Ti(NMe2)4's C bonded to 3 H and N, in eV", "methods_and_checks": ["Plane-wave PAW DFT in VASP 6.6.1, as the difference of total energies with and without a core hole, corrected on a surface for the hole's periodic images. Each functional takes the same structure, which r²SCAN+rVV10 in our DFT code relaxed, mostly from a learned potential's proposal. Each element's binding energies are tied to one measured line, so the functionals' agreement on their size shows little, and it's their changes between members that test them. The runs have a frozen core, and on our test molecules r²SCAN's 2p shifts of Al, Si, P and S were on average 6 to 7% larger than all-electron PySCF's, by up to 0.6 eV, and some metals' were off by as large a share or more. A small shift whose initial- and final-state parts nearly cancel can be off by a larger one. A member with unlike atoms of an element gives the sort that its note names. Unless the quantity names an element, that atom can be of another element from one member to the next, as the one that binds comes first. Outside metals each face has its own zero, its vacuum level, so a change of binding energy between faces includes that of their potentials, and spectra wouldn't show it as it stands. Members can differ in their site and coverage, and their own records have the known errors."], "members": [{"member": "bare monoclinic ZrO₂(-111)", "note": "1s of C in Ti(NMe2)4, bonded to 3 H and N; the mean of 7 at -0.52 and 1 at -0.18 in r²SCAN; counted from free Ti(NMe2)4's C bonded to 3 H and N (the mean of 8 such atoms, at 290.83 eV in r²SCAN, which lie from 290.77 to 290.88); its sort is unchecked against measurements", "r²SCAN": -0.48, "HSE06": -0.48, "PBEsol": -0.49}, {"member": "hydroxylated monoclinic ZrO₂(-111), with 4.5 bridging OH per nm²", "note": "1s of C in Ti(NMe2)4, bonded to 3 H and N; counted from free Ti(NMe2)4's C bonded to 3 H and N (the mean of 8 such atoms, at 290.83 eV in r²SCAN, which lie from 290.77 to 290.88); its own record has a doubt; its sort is unchecked against measurements", "r²SCAN": -0.84, "HSE06": -0.85, "PBEsol": -0.84}], "agreement": {"margin": 0.1, "all methods": {"on_each_member's_sign": {"agree": 2, "disagree": 0}, "on_each_pair's_order": {"agree": 1, "disagree": 0}}, "HSE06 against r²SCAN": {"on_each_member's_sign": {"agree": 2, "disagree": 0}, "on_each_pair's_order": {"agree": 1, "disagree": 0}, "mean_difference": -0.005, "mean_absolute_difference_as_percent_of_the_mean_size": 0.8, "mean_absolute_difference_in_changes_between_members_as_percent_of_their_mean_size": 2.8}, "PBEsol against r²SCAN": {"on_each_member's_sign": {"agree": 2, "disagree": 0}, "on_each_pair's_order": {"agree": 1, "disagree": 0}, "mean_difference": -0.005, "mean_absolute_difference_as_percent_of_the_mean_size": 0.8, "mean_absolute_difference_in_changes_between_members_as_percent_of_their_mean_size": 2.8}}}, {"quantity": "shift from the substrate's own line, of a surface atom that the species has changed, in eV", "methods_and_checks": ["Plane-wave PAW DFT in VASP 6.6.1, as the difference of total energies with and without a core hole, corrected on a surface for the hole's periodic images. Each functional takes the same structure, which r²SCAN+rVV10 in our DFT code relaxed, mostly from a learned potential's proposal. Each element's binding energies are tied to one measured line, so the functionals' agreement on their size shows little, and it's their changes between members that test them. The runs have a frozen core, and on our test molecules r²SCAN's 2p shifts of Al, Si, P and S were on average 6 to 7% larger than all-electron PySCF's, by up to 0.6 eV, and some metals' were off by as large a share or more. A small shift whose initial- and final-state parts nearly cancel can be off by a larger one. A member with unlike atoms of an element gives the sort that its note names. Unless the quantity names an element, that atom can be of another element from one member to the next, as the one that binds comes first. Outside metals each face has its own zero, its vacuum level, so a change of binding energy between faces includes that of their potentials, and spectra wouldn't show it as it stands. Members can differ in their site and coverage, and their own records have the known errors."], "members": [{"member": "bare monoclinic ZrO₂(-111)", "note": "3d5/2 of surface Zr bonded to 6 O, and to N of the species; its sort is unchecked against measurements", "r²SCAN": -0.31, "HSE06": -0.32, "PBEsol": -0.31}, {"member": "hydroxylated monoclinic ZrO₂(-111), with 4.5 bridging OH per nm²", "note": "3d5/2 of surface Zr bonded to 6 O, and to N of the species; its own record has a doubt; its sort is unchecked against measurements", "r²SCAN": -0.28, "HSE06": -0.28, "PBEsol": -0.28}], "agreement": {"margin": 0.1, "all methods": {"on_each_member's_sign": {"agree": 2, "disagree": 0}, "on_each_pair's_order": {"agree": 0, "disagree": 0, "too_close_to_tell": 1}}, "HSE06 against r²SCAN": {"on_each_member's_sign": {"agree": 2, "disagree": 0}, "on_each_pair's_order": {"agree": 0, "disagree": 0, "too_close_to_tell": 1}, "mean_difference": -0.005, "mean_absolute_difference_as_percent_of_the_mean_size": 1.7, "mean_absolute_difference_in_changes_between_members_as_percent_of_their_mean_size": null}, "PBEsol against r²SCAN": {"on_each_member's_sign": {"agree": 2, "disagree": 0}, "on_each_pair's_order": {"agree": 0, "disagree": 0, "too_close_to_tell": 1}, "mean_difference": 0.0, "mean_absolute_difference_as_percent_of_the_mean_size": 0.0, "mean_absolute_difference_in_changes_between_members_as_percent_of_their_mean_size": null}}}]}